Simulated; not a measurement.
{"formula": "BaSrLaBiO6", "space_group": "Pc", "property": "lattice thermal conductivity", "of": {"temperature_K": 300}, "method": {"name": "the phonons' Boltzmann equation with three-phonon, four-phonon and isotope scattering, and wave-like tunnelling between branches, on forces from r²SCAN", "program": "The DFT code, phono3py 4.13 and FourPhonon 1.3, with our own scripts for the force constants", "known_error": "In our test of r²SCAN near 300 K on 7 crystals with such strongly damped phonons, it was typically a factor of 1.4 from the measured value, and mostly too low."}, "notes": ["The crystal is taken as perfectly ordered, and any mixing of its elements on one kind of site, as in a solid solution, would usually lower the conductivity, and greatly if their masses differ widely.", "The conductivity is a mean over directions, for the perfect lattice as it is at 0 K, whether or not that survives to this temperature.", "The force constants were fitted to the forces in 142 randomly displaced supercells, with Born charges found by perturbation theory with r²SCAN.", "The strongest bonds set the cubic forces' share, which says little of a loosely held atom.", "The carriers' medians are weighted by the heat that each mode carries, and that of the free path needn't be the product of the other two. These medians follow whichever modes still carry the heat, so more scattering can raise them.", "Branches are counted from the lowest at each wavevector.", "The phonons' mesh has 315 wavevectors, and a listed mode's share of the heat is that of all its equivalent wavevectors together. The modes nearest Γ also stand for the longer waves that the mesh misses, so their shares, and those of the lowest frequencies, depend on the mesh. The four-phonon rates are sampled at random, so the lifetime and share of a mode that is scattered mostly that way can be far off.", "Tunnelling between branches is in the conductivity, and is left out of the shares of the heat and of the medians.", "An element's sites are numbered in the order in which the structure lists them.", "Wavevectors q are in the reciprocal axes of the conventional cell.", "The vibrations are calculated without spin–orbit coupling, which can shift them with such heavy atoms.", "The remaining notes are on the crystal's structure and ground state.", "The gap in r²SCAN is typically 20 to 30% too narrow, by our tests."], "caution": "Some of these results are doubtful; see the notes after them.", "structure": {"cell": {"a": 6.045, "b": 6.257, "c": 10.532, "beta": 124.62}, "sites": [["Ba", "2a", 0, 0.2166, 0], ["Sr", "2a", 0.2602, 0.2383, 0.7494], ["La", "2a", 0.5291, 0.3094, 0.4981], ["Bi", "2a", 0.7621, 0.2486, 0.2526], ["O", "2a", 0.1256, 0.2111, 0.4774], ["O", "2a", 0.4427, 0.3119, 0.0219], ["O", "2a", 0.5385, 0.0762, 0.3159], ["O", "2a", 0.6251, 0.4918, 0.8207], ["O", "2a", 0.8494, 0.0417, 0.6842], ["O", "2a", 0.9787, 0.456, 0.2049]], "relaxed_in": "r²SCAN", "starting_structure": "a calculated one from the Alexandria database"}, "values": {"conductivity_W_per_m_K": 1.3, "conductivity_by_axis_W_per_m_K": {"a": 1.2, "b": 1.3, "c": 1.2}, "isotopically_pure_conductivity_W_per_m_K": 1.3, "conductivity_in_100_nm_grains_W_per_m_K": 1.1, "conductivity_by_axis_within_one_100_nm_grain_W_per_m_K": {"a": 1.1, "b": 1.1, "c": 1.1}, "frequency_below_which_heat_is_carried_in_100_nm_grains_cm-1": {"50%": 48, "90%": 189}, "percent_of_heat_by_the_lowest_three_branches_in_100_nm_grains": 65, "lattice_thermal_diffusivity_mm2_per_s": 0.59, "isochoric_heat_capacity_MJ_per_m3_K": 2.15, "heat_carriers": {"median_free_path_nm": 18, "median_speed_km_per_s": 2.4, "median_lifetime_ps": 6.4, "percent_of_heat_capacity_that_carries_half_the_heat": 0.33}, "frequency_below_which_heat_is_carried_cm-1": {"50%": 38, "90%": 160}, "percent_of_heat_by_frequency_cm-1": {"0 to 50": 60, "50 to 100": 21, "100 to 150": 8, "150 to 200": 3, "200 to 250": 1, "250 to 300": 1, "over 300": 5}, "percent_of_heat_by_branch": {"1": 19, "2": 26, "3": 28, "4": 2, "5": 1, "6": 1, "7 to 60": 23}, "modes_that_carry_the_most_heat": [{"branch": 3, "at": "q = (0, 1/7, 0)", "equivalent_wavevectors": 2, "frequency_cm-1": 38, "speed_km_per_s": 4.8, "lifetime_ps": 14, "percent_of_heat": 6.2}, {"branch": 3, "at": "q = (0, 0, 1/5)", "equivalent_wavevectors": 2, "frequency_cm-1": 36, "speed_km_per_s": 4.5, "lifetime_ps": 18, "percent_of_heat": 5.9}, {"branch": 1, "at": "q = (0, 1/7, 0)", "equivalent_wavevectors": 2, "frequency_cm-1": 19, "speed_km_per_s": 2.4, "lifetime_ps": 41, "percent_of_heat": 4.5}, {"branch": 3, "at": "q = (0, 1/7, 1/5)", "equivalent_wavevectors": 4, "frequency_cm-1": 52, "speed_km_per_s": 4.0, "lifetime_ps": 6.7, "percent_of_heat": 3.2}, {"branch": 3, "at": "q = (1/9, 0, −1/5)", "equivalent_wavevectors": 2, "frequency_cm-1": 35, "speed_km_per_s": 4.8, "lifetime_ps": 8.5, "percent_of_heat": 3.1}, {"branch": 2, "at": "q = (1/9, 1/7, 0)", "equivalent_wavevectors": 4, "frequency_cm-1": 26, "speed_km_per_s": 2.4, "lifetime_ps": 18, "percent_of_heat": 2.9}, {"branch": 3, "at": "q = (1/9, 1/7, −1/5)", "equivalent_wavevectors": 4, "frequency_cm-1": 50, "speed_km_per_s": 4.4, "lifetime_ps": 4.6, "percent_of_heat": 2.6}, {"branch": 2, "at": "q = (0, 0, 1/5)", "equivalent_wavevectors": 2, "frequency_cm-1": 21, "speed_km_per_s": 2.7, "lifetime_ps": 22, "percent_of_heat": 2.6}], "heat_capacity_weighted_anharmonic_linewidth_percent_of_frequency": 5.4, "cubic_forces_at_classical_thermal_displacements_percent_of_harmonic": 16, "four_phonon_percent_of_heat_carrying_phonons_scattering": 24, "tunnelling_percent_of_conductivity": 32}, "ground_state": {"method": "r²SCAN", "program": "dft", "energy_above_hull_meV_per_atom": 24, "magnetic_order": "none"}, "notes_on_the_results": {"notes": ["The conductivity would be 27% higher without four-phonon scattering, and unchanged in the relaxation-time approximation.", "Our own correction for the longest sound waves, which phono3py's mesh samples poorly, gives 14% of the conductivity.", "The grains' walls are taken to scatter every phonon. The conductivity in grains includes 0.41 W/(m K) of tunnelling, which was calculated again with the walls' scattering added to the modes' widths. The values by axis within one grain include tunnelling.", "Tunnelling isn't calculated again for the mean values without four-phonon scattering and with one isotope of each element, but is held at 0.41 W/(m K).", "By the fitted force constants, the lowest optical mode at Γ is 57 cm⁻¹, with 28% of its kinetic energy on Ba, 24% on Bi, 24% on La and 23% on O (14% on O6); and the lowest mode of the waves that double the cell, at q = (0, 0, 1/2), is 40 cm⁻¹, with 24% of its kinetic energy on Ba, 23% on Bi, 20% on O, 19% on La and 12% on Sr. Under 40 cm⁻¹ the fit can be off by tens of cm⁻¹, and can hide a weak instability. A mode can be low because its atoms are heavy, so these shares needn't show which atom is held most loosely.", "At 300 K its phonons are strongly damped. Heat then also shifts their frequencies, which is left out, and can change the value by a third or more.", "A separate calculation of its harmonic spectrum, by frozen waves, found no imaginary mode at its own wavevectors.", "The remaining notes are on the crystal's structure and ground state.", "Another structure of this formula, one from the Materials Project in space group P-1, lies 13 meV per atom below the crystal."]}, "run_times": {"this_property": ["Drawing of randomly displaced supercells: 4 s on 4 vCPUs (AMD EPYC).", "r²SCAN single point, 98 runs: from 6 s (80 atoms, 4 k-points) to 45 s (100 atoms, 4 k-points) on 16 vCPUs, summing to 32 min.", "r²SCAN single point, 48 runs: from 25 s (60 atoms, 4 k-points) to 46 s (80 atoms, 2 k-points) on 4 vCPUs (Intel Xeon), summing to 28 min.", "r²SCAN DFPT permittivity and Born charges with their ground state (20 atoms, 54 k-points, further k-points of its own for the field's response): 40 s on 16 vCPUs (Intel Xeon).", "phono3py and FourPhonon, phonon Boltzmann transport with three-phonon scattering and randomly sampled four-phonon processes, after a fit of force constants to given forces (20 atoms, 315 three-phonon q-points): 12 min on 16 vCPUs (AMD EPYC).", "Together these used 14 vCPU-hours."]}}